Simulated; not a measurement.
{"formula": "HgSe", "space_group": "P3_221", "property": "refractive index and optical absorption", "method": {"name": "r²SCAN+rVV10 by independent particles, moved to HSE06's gap, without excitons, local fields, phonons or spin–orbit coupling", "program": "dft", "known_error": "In our tests on 54 crystals with direct gaps over 1.2 eV, it missed the refractive index measured below the gap by 3% on average, while Abbe numbers were about a quarter too high, and absorption near the edge was often only half the measured."}, "notes": ["Local fields would lower the index and the absorption most for light polarised perpendicular to its chains. If p, d or f levels of Hg form a band edge, spin–orbit coupling mixes them, which can brighten a weak or forbidden transition, though not one that parity forbids.", "The onsets share the error of HSE06's gap. In our tests on 150 semiconductors to which it gave 1 to 4 eV, HSE06 missed the measured gap by 0.3 eV on average, and was up to about 1 eV too narrow in ionic ones.", "The remaining notes are on the crystal's structure and ground state.", "Without spin–orbit coupling, a narrow gap in r²SCAN+rVV10 of a compound of Sb, Te, Hg or Tl can be too wide as well as too narrow."], "caution": "Some of these results are doubtful; see the notes after them.", "structure": {"cell": {"a": 4.298, "c": 9.795}, "sites": [["Hg", "3a", 0.304, 0, "2/3"], ["Se", "3b", 0.4857, 0, "1/6"]], "relaxed_in": "r²SCAN+rVV10", "starting_structure": "a calculated one from the Materials Project"}, "values": {"refractive_index_at_long_wavelengths": 3.13, "electronic_permittivity": 9.83, "refractive_index_at_589_nm": 3.63, "refractive_index_at_589_nm_by_polarisation": {"across c": 3.49, "along c": 3.89}, "birefringence_at_long_wavelengths": 0.263, "birefringence_at_589_nm": 0.407, "abbe_number": null, "onset_of_direct_absorption_at_1_per_μm_eV": 1.63, "onset_above_band_gap_eV": 0.2, "onset_of_direct_absorption_at_10_per_μm_eV": 2.68, "direct_absorption_at_589_nm_per_μm": 3.1, "efficiency_of_an_ideal_solar_cell_0.5_μm_thick_by_direct_absorption_percent": 25.4}, "measured": ["Measured on HgSe (F-43m): electronic permittivity 12.", "Measured on HgSe (zincblende, F-43m): electronic permittivity 15.9.", "Measured on HgSe (cubic, F-43m): electronic permittivity 11.", "Measured on HgSe (F-43m): refractive index 3.46 (at 589 nm)."], "ground_state": {"method": "r²SCAN+rVV10", "program": "dft", "energy_above_hull_meV_per_atom": 0, "magnetic_order": "none"}, "notes_on_the_results": {"notes": ["Every transition is moved up by 0.41 eV, which makes the least direct gap 1.49 eV, as in HSE06. The band gap in HSE06 is 1.42 eV, and without phonons nothing is absorbed between the two.", "The transition across r²SCAN+rVV10's least direct gap, at Γ, is weak: its Kane energy 2|p|²/m is 0.12 eV, as a mean over polarisations (0.17 across c and 0.00 along c). That is summed over the 2 transitions within about 0.03 eV of the lowest. The first transition at that point whose mean Kane energy is 1 eV or more lies 1.30 eV higher.", "Up to 8 eV, the mean ε₂, smoothed, has a peak of 17 at 4.1 eV.", "Light of 589 nm lies above the direct gap, so the index there is the real part of a complex one, which we haven't tested and which can change fast with the wavelength. The mean index rises by 0.6431 from 656 to 486 nm, for an Abbe number of 4.1, which doesn't count, since the crystal absorbs at or near those wavelengths.", "Sunlight (AM1.5G) offers 31.9 mA/cm² above the band gap of 1.42 eV, of which a film 500 nm thick on a mirror, with no reflection at its front, absorbs 24.6. With only the radiative loss of a perfect absorber with that gap, a film's efficiency would be 25.4%.", "Spin–orbit coupling, which is left out, narrows the least direct gap by 0.07 eV, and may move the onsets by as much."]}, "run_times": {"this_property": ["HSE06 single point with band energies (6 atoms, 144 k-points, bands at 2 k-points): 82 s on 16 vCPUs (AMD EPYC).", "r²SCAN+rVV10 single point with independent-particle optics, 2 runs (6 atoms, 144 k-points): 34 s (1 k-point for the optics, 10 empty bands) and 15 min (29 empty bands) on 4 vCPUs (Intel Xeon).", "Together these used 84 vCPU-minutes."]}}